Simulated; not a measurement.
{"formula": "C16H28Cl2Pt", "space_group": "P-1", "property": "electric field gradients and quadrupole couplings", "method": {"name": "r²SCAN+rVV10", "program": "dft", "known_error": "In our tests on 74 crystals, 83 quadrupole couplings of various elements lay typically 10% from the measured ones, and within 25% four times in five, though small ones can be far off."}, "notes": ["The gradients are for atoms at rest. Vzz is the tensor's principal value of largest size. A coupling is the size of eQVzz/h, for the isotope's tabulated quadrupole moment Q (Stone, IAEA, INDC(NDS)-0833, 2021). A site's number counts its element's sites in the structure's order.", "Spin–orbit coupling is left out, which can move the gradients at and beside Pt. In our tests it moved some heavy elements' by next to nothing, and Bi's in Bi₂Se₃ by over half.", "Our tests had no ²H. Where water or a CH₃, NH₃ or NH₄ group turns, a measured coupling is an average, and can be far smaller.", "The remaining notes are on the crystal's structure and ground state.", "In a crystal of molecules, the gap in r²SCAN+rVV10 was typically 35 to 45% narrower than by G₀W₀ in our tests.", "With spin–orbit coupling a gap in r²SCAN+rVV10 is usually too narrow, so it needn't be nearer the real one than the gap without."], "caution": "Some of these results are doubtful; see the notes after them.", "structure": {"cell": {"a": 5.65, "b": 7.347, "c": 9.827, "alpha": 82.97, "beta": 86.83, "gamma": 73.29}, "sites": [["Pt", "1a", 0, 0, 0], ["C", "2i", 0.0427, 0.4942, 0.7612], ["C", "2i", 0.0731, 0.3236, 0.169], ["C", "2i", 0.124, 0.7339, 0.8947], ["C", "2i", 0.1914, 0.9644, 0.6885], ["C", "2i", 0.2012, 0.6814, 0.5508], ["C", "2i", 0.245, 0.8608, 0.8292], ["C", "2i", 0.254, 0.5068, 0.66], ["C", "2i", 0.3168, 0.8389, 0.5756], ["H", "2i", -0.0068, 1.0157, 0.6713], ["H", "2i", 0.0012, 0.7429, 0.5381], ["H", "2i", 0.105, 0.5374, 0.2908], ["H", "2i", 0.1112, 0.3722, 0.8389], ["H", "2i", 0.1727, 0.2085, 0.2436], ["H", "2i", 0.2087, 0.35, 0.0909], ["H", "2i", 0.2186, 0.6362, 0.98], ["H", "2i", 0.2603, 0.09, 0.6806], ["H", "2i", 0.273, 0.6346, 0.4514], ["H", "2i", 0.3052, 0.376, 0.6092], ["H", "2i", 0.3116, 0.9341, 0.4801], ["H", "2i", 0.4178, 0.5011, 0.7169], ["H", "2i", 0.4211, 0.858, 0.8698], ["H", "2i", 0.5134, 0.7738, 0.5979], ["Cl", "2i", 0.3355, 0.8598, 0.1398]], "relaxed_in": "r²SCAN+rVV10", "starting_structure": "a measured one from the Crystallography Open Database"}, "values": {"sites": {"Pt": {"Vzz_1e21_V_per_m2": null}, "C1": {"Vzz_1e21_V_per_m2": 0.84, "asymmetry": 0.62}, "C2": {"Vzz_1e21_V_per_m2": 0.75, "asymmetry": 0.89}, "C3": {"Vzz_1e21_V_per_m2": 4.17, "asymmetry": 0.1}, "C4": {"Vzz_1e21_V_per_m2": -0.98, "asymmetry": 0.91}, "C5": {"Vzz_1e21_V_per_m2": -0.62, "asymmetry": 0.52}, "C6": {"Vzz_1e21_V_per_m2": 4.62, "asymmetry": 0.14}, "C7": {"Vzz_1e21_V_per_m2": -0.54, "asymmetry": 0.96}, "C8": {"Vzz_1e21_V_per_m2": 0.63, "asymmetry": 0.93}, "H1": {"Vzz_1e21_V_per_m2": 2.75, "asymmetry": 0.02, "isotope": "2H", "quadrupole_coupling_size_MHz": 0.19, "highest_NQR_line_MHz": 0.143}, "H2": {"Vzz_1e21_V_per_m2": 2.73, "asymmetry": 0.03, "isotope": "2H", "quadrupole_coupling_size_MHz": 0.188, "highest_NQR_line_MHz": 0.143}, "H3": {"Vzz_1e21_V_per_m2": 2.74, "asymmetry": 0.04, "isotope": "2H", "quadrupole_coupling_size_MHz": 0.19, "highest_NQR_line_MHz": 0.144}, "H4": {"Vzz_1e21_V_per_m2": 2.69, "asymmetry": 0.04, "isotope": "2H", "quadrupole_coupling_size_MHz": 0.186, "highest_NQR_line_MHz": 0.141}, "H5": {"Vzz_1e21_V_per_m2": 2.76, "asymmetry": 0.03, "isotope": "2H", "quadrupole_coupling_size_MHz": 0.19, "highest_NQR_line_MHz": 0.144}, "H6": {"Vzz_1e21_V_per_m2": 2.74, "asymmetry": 0.01, "isotope": "2H", "quadrupole_coupling_size_MHz": 0.189, "highest_NQR_line_MHz": 0.143}, "H7": {"Vzz_1e21_V_per_m2": 2.77, "asymmetry": 0.05, "isotope": "2H", "quadrupole_coupling_size_MHz": 0.191, "highest_NQR_line_MHz": 0.146}, "H8": {"Vzz_1e21_V_per_m2": 2.75, "asymmetry": 0.03, "isotope": "2H", "quadrupole_coupling_size_MHz": 0.19, "highest_NQR_line_MHz": 0.144}, "H9": {"Vzz_1e21_V_per_m2": 2.75, "asymmetry": 0.03, "isotope": "2H", "quadrupole_coupling_size_MHz": 0.19, "highest_NQR_line_MHz": 0.144}, "H10": {"Vzz_1e21_V_per_m2": 2.77, "asymmetry": 0.04, "isotope": "2H", "quadrupole_coupling_size_MHz": 0.191, "highest_NQR_line_MHz": 0.145}, "H11": {"Vzz_1e21_V_per_m2": 2.72, "asymmetry": 0.02, "isotope": "2H", "quadrupole_coupling_size_MHz": 0.188, "highest_NQR_line_MHz": 0.142}, "H12": {"Vzz_1e21_V_per_m2": 2.7, "asymmetry": 0.03, "isotope": "2H", "quadrupole_coupling_size_MHz": 0.187, "highest_NQR_line_MHz": 0.141}, "H13": {"Vzz_1e21_V_per_m2": 2.74, "asymmetry": 0.05, "isotope": "2H", "quadrupole_coupling_size_MHz": 0.189, "highest_NQR_line_MHz": 0.144}, "H14": {"Vzz_1e21_V_per_m2": 2.7, "asymmetry": 0.02, "isotope": "2H", "quadrupole_coupling_size_MHz": 0.187, "highest_NQR_line_MHz": 0.141}, "Cl": {"Vzz_1e21_V_per_m2": 22.9, "asymmetry": 0.05, "Vzz_axis": "towards a neighbouring Pt", "isotope": "35Cl", "quadrupole_coupling_size_MHz": 45.2, "highest_NQR_line_MHz": 22.6}}}, "ground_state": {"method": "r²SCAN+rVV10", "program": "dft", "energy_above_hull_meV_per_atom": 69, "magnetic_order": "none"}, "notes_on_the_results": {"notes": ["In 10²¹ V/m², Vzz comes out as +14.0 (asymmetry 0.45) at Pt. That isn't given as a value, since it's what is left of large parts that cancel, on which our codes have disagreed.", "By Löwdin's projections, Cl's p orbital along the axis of Vzz holds 1.58 electrons, and the two across it 1.96 each on average. These counts move charge from anions to cations, so they compare only between sites with like neighbours, and to about 0.03 electron. In our tests such counts followed large changes of a gradient, but not always those of about 10%.", "Where the asymmetry is near 1, Vzz's sign and axis say little.", "The remaining notes are on the crystal's structure and ground state.", "Its volume ends 8% smaller than in the measured structure from which it began. The calculation leaves out thermal and zero-point expansion."]}, "run_times": {"this_property": ["r²SCAN+rVV10 single point with electric field gradients (47 atoms, 105 k-points): 20 s on 16 vCPUs (Intel Xeon).", "r²SCAN+rVV10 single point (47 atoms, 105 k-points): 30 s on 16 vCPUs (Intel Xeon).", "Together these used 13 vCPU-minutes."]}}